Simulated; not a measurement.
{"formula": "Y6ZrO12", "space_group": "R-3", "property": "electronic permittivity and Born charges", "method": {"name": "HSE06 perturbation theory, with the ions held, on the structure from r²SCAN, in its magnetic order and averaged over that order's domains", "program": "dft", "known_error": "In our tests of HSE06 on 15 magnetic insulators, beside four in which it gave no value or didn't finish, the electronic permittivity was typically 6% from the measured one, and no crystal's mean error was much over 10%, except in two compounds of Eu, whose values were 20 and 51% too high."}, "notes": ["The indices and the reflectance, at normal incidence, hold well below the gap and above the vibrations, and the polarisability is by Clausius and Mossotti's relation. A single permittivity is a mean over directions, and the single index and the reflectance follow from the mean electronic permittivity. The principal indices are listed lowest first, and the birefringence is their spread.", "Tensors have x along a and y in the plane of a and b, and a Born tensor is that of the atom at its site's listed position, with a row for each direction of the field. An element's sites are numbered in the structure's order.", "The structure's stability wasn't tested in HSE06.", "The remaining notes are on the crystal's structure and ground state.", "Where the moments lie on non-metals, the gap in r²SCAN can be far narrower than a hybrid functional's.", "r²SCAN can choose the wrong magnetic order, or give one to a crystal that really has none."], "caution": "Some of these results are doubtful; see the notes after them.", "structure": {"cell": {"a": 9.9, "c": 9.264}, "sites": [["Y", "18f", 0.0592, 0.265, 0.655], ["Zr", "3a", 0, 0, 0], ["O", "18f", 0.0404, 0.204, 0.8918], ["O", "18f", 0.0482, 0.2269, 0.3976]], "relaxed_in": "r²SCAN", "starting_structure": "a calculated one from the Alexandria database"}, "values": {"electronic_permittivity": 5.2, "refractive_index": 2.28, "principal_refractive_indices": [2.237, 2.301, 2.301], "birefringence": 0.064, "reflectance_below_the_gap": 0.152, "electronic_polarisability_Å3_per_formula_unit": 36.5, "electronic_permittivity_tensor": [[5.3, 0, 0], [0, 5.3, 0], [0, 0, 5.0]], "born_charges_e": [{"site": "Y", "mean": 3.75, "tensor": [[4.75, -0.08, -1.0], [0.3, 2.67, -1.1], [0.73, -0.56, 3.82]]}, {"site": "Zr", "mean": 5.1, "tensor": [[5.75, -0.21, 0], [0.21, 5.75, 0], [0, 0, 3.78]]}, {"site": "O1", "mean": -2.47, "tensor": [[-2.27, 0.5, 0.23], [0.07, -2.61, 0.53], [-0.19, 0.72, -2.53]]}, {"site": "O2", "mean": -2.13, "tensor": [[-2.81, 0.46, -0.83], [0.44, -1.65, -0.23], [-0.32, -0.32, -1.92]]}]}, "ground_state": {"method": "r²SCAN", "program": "dft", "energy_above_hull_meV_per_atom": 78, "magnetic_order": "antiferromagnetic", "kind_of_order_is_decided_in_this_method": false}, "notes_on_the_results": {"notes": ["Those differ slightly, which adds to the error of any difference between the runs, and can by itself fail a check.", "The field's first k-mesh was too coarse, so HSE06's response is from a finer one.", "Where the gap without exact exchange is narrow or closed, as it is here, HSE06's electronic permittivity can be far off.", "The remaining notes are on the crystal's structure and ground state.", "The magnetic order is undecided, since the lowest states are too close to rank with confidence.", "In its magnetic order, a distortion strains the crystal by up to 2.0% and shifts atoms by up to 0.10 Å, which is averaged out in the structure that is given."]}, "run_times": {"this_property": ["HSE06 single point (38 atoms, 18 k-points, spin-polarised): 1.9 min on 16 vCPUs (AMD EPYC).", "HSE06 DFPT permittivity and Born charges with their ground state (38 atoms, 18 k-points, spin-polarised): 2.1 h on 32 vCPUs (AMD EPYC).", "PBEsol single point, 2 runs (38 atoms, spin-polarised): 17 s (24 k-points) and 36 s (84 k-points) on 16 vCPUs (AMD EPYC).", "PBEsol single point with band energies, 3 runs (38 atoms, 84 k-points, spin-polarised): from 40 s (bands at 15 k-points) to 1.9 min (bands at 147 k-points) on 16 vCPUs (AMD EPYC), summing to 3.7 min.", "HSE06 DFPT permittivity and Born charges with their ground state (38 atoms, 72 k-points, further k-points of its own for the field's response, spin-polarised): 2.1 h on 32 vCPUs (Intel Xeon).", "Together these used 135 vCPU-hours."]}}